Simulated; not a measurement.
{"formula": "Bi2PdZrO6", "space_group": "C2", "property": "point defect", "of": {"defect": "O vacancy", "site": ["O", "4c", 0.0894, 0.1953, 0.3003]}, "method": {"name": "HSE06 supercell at one k-point, with the atoms held where r²SCAN left them after a search in PBEsol, and corrected for its size", "program": "VASP 6.6.1, with our DFT code for the band gap and the permittivities, and pydefect 0.10.1 for the correction", "known_error": "Seven anion vacancies' levels were 0.5 eV from measured ones on average."}, "notes": ["Charges from +2 to 0 were calculated, in a supercell of 60 atoms whose images lie 10.0 Å apart. There, at one mean-value k-point, away from Γ, VASP relaxed nine defect structures with PBEsol, and then, with r²SCAN, the best at each charge that the defect held. A relaxation stops, often at its first step in the second functional, once it is predicted to gain under 4 meV more in the first or 8 meV in the second, and that gain is counted. One that runs out of steps may have up to 50 meV left. The size correction (after Kumagai and Oba) uses a static permittivity of 28 to 106 by axis. Of three sites it is on the one that is lowest at a charge of +2, by 0.06 and 1.36 eV in PBEsol. Its other charges were started only there, and on another site its levels may differ.", "The remaining notes are on the crystal's structure and ground state.", "In our tests on compounds of Rh, Ir, Pd, Pt or Au with oxygen or a halogen, the gap in r²SCAN was typically 30 to 50% narrower than HSE06's, which may itself be too wide."], "caution": "Some of these results are doubtful; see the notes after them.", "structure": {"cell": {"a": 10.788, "b": 5.558, "c": 5.013, "beta": 109.64}, "sites": [["Bi", "4c", 0.2418, 0, 0.7317], ["Pd", "2a", 0, 0.9525, 0], ["Zr", "2b", 0, 0.4407, 0.5], ["O", "4c", 0.0864, 0.6979, 0.3004], ["O", "4c", 0.0894, 0.1953, 0.3003], ["O", "4c", 0.181, 0.3901, 0.813]], "relaxed_in": "r²SCAN", "starting_structure": "a calculated one from the Alexandria database"}, "values": {"host_band_gap_eV": 2.62, "stable_charges": [2, 1, 0], "further_charges_may_be_stable": true, "transition_levels": [{"charges": "+2/+1", "above_valence_band_eV": 1.52, "below_conduction_band_eV": 1.1}, {"charges": "+1/0", "above_valence_band_eV": 1.61, "below_conduction_band_eV": 1.01}]}, "ground_state": {"method": "r²SCAN", "program": "our DFT code", "energy_above_hull_meV_per_atom": 109, "magnetic_order": "none"}, "notes_on_the_results": {"notes": ["VASP then ran HSE06 on three of the defect's structures and on the perfect cell, with the atoms held. Those are the states that were stable in r²SCAN or might become so, and the hybrid hasn't tested any other charge. The valence-band top is the perfect cell's highest level, moved by r²SCAN's step from its k-point to the true top, and the gap of 2.6 eV is HSE06's by our DFT code. These values leave out spin–orbit coupling, which narrows the ground state's gap by 0.09 eV.", "As the Fermi level rises through the gap, the defect's charge goes from +2 to +1, then 0. (+2/+1) lies 1.52 eV above the valence-band top and 1.10 eV below the conduction-band bottom. (+1/0) lies 1.61 eV above the valence-band top and 1.01 eV below the conduction-band bottom. No negative state was found to be stable in the gap.", "Counting from the valence-band top, the study from r²SCAN's energies, in the same gap, has (+2/0) at 1.48 eV.", "At a charge of +2, one O atom nearby moves 2.5 Å, into the empty site (so that the vacancy is then on that atom's site), and then has 1 Zr at 1.96 Å and 1 Pd at 1.97 Å. At a charge of +1, with one unpaired electron and 79% of the atoms' spin on one Pd, its nearest Pd (at first 2.01 Å away) moves about 0.05 Å outwards, and its nearest Zr (at first 2.11 Å away) moves about 0.25 Å outwards. At a charge of 0, its nearest Pd (at first 2.01 Å away) moves about 0.35 Å inwards, and its nearest Zr (at first 2.11 Å away) moves about 0.2 Å outwards.", "No run was made at a negative charge, since the search stops where PBEsol shows no level of the defect's own for more electrons, so such a state isn't ruled out.", "At a charge of +2 the vacancy has moved from the site that is named to a neighbouring one, which may be of another kind. Only the nearest neighbours are listed, so longer bonds may be left out.", "The charge +1 is stable by only 0.05 eV, which is within this method's error, so it may not be stable at all. In such a compound of Bi and Pd, HSE06's gap may be too wide as well as too narrow, and the levels' depths err with it."]}, "run_times": {"this_property": ["Our DFT code, r²SCAN single point (10 atoms, 72 k-points): 8 s on 4 vCPUs (Intel Xeon).", "Our DFT code, HSE06 single point with band energies (10 atoms, 135 k-points, bands at 6 k-points): 1.9 min on 16 vCPUs (AMD EPYC).", "Our DFT code, r²SCAN single point with band energies (10 atoms, 135 k-points, bands at 4 k-points): 17 s on 4 vCPUs (Intel Xeon).", "Our DFT code, r²SCAN DFPT Γ-point phonons, permittivity and Born charges with their ground state (10 atoms, 120 k-points, further k-points of its own for the field's response): 79 s on 16 vCPUs (AMD EPYC).", "Our DFT code, r²SCAN DFPT Γ-point phonons with their ground state (10 atoms, 480 k-points): 2.1 min on 16 vCPUs (Intel Xeon).", "pydefect, finite-size charge corrections, 10 runs: 2 to 4 s each on 4 vCPUs (AMD EPYC), summing to 28 s.", "Its runs, timed or not, include those on the perfect crystal, and the semilocal search for the defect's structures."]}}